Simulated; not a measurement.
{"material": "amorphous Zr₀.₆Nd₀.₄O₁.₈ on GaN", "family": "amorphous insulators on GaN and silicon carbide", "design": {"channel": "GaN", "host": "Zr", "guest": "Nd", "share": 0.4, "nitrogen": 0}, "what": "one periodic stack of amorphous Zr₀.₆Nd₀.₄O₁.₈ and GaN(0001), with two interfaces", "formula": "Ga120Nd14Zr21H18N120O72", "method": "Quenched from the melt with the learned potential PET-MAD, and partly relaxed in r²SCAN (our DFT code) with the channel's inner planes held. The barriers use this stack's line-up, HSE06 edges for the channel, and dielectric-dependent PBE0 edges for the vibrating glass. The channel is two mirrored halves, whose backs are capped with hydrogen and face each other across a gap.", "check_against_measurements": {"summary": "Barriers for holes were compared with 18 photoemission values from three groups, mostly of simple oxides on GaN. A change of insulator within one group's values was 0.63 eV off, against 1.03 eV for predicting no change, but among the metal oxides alone it was hardly better than predicting no change. Barriers for electrons failed the same check (1.6 eV off, no better than no change), and oxynitrides, the interface's own dipole and the other properties are unchecked.", "properties": {"barrier for holes": {"bar": "missed, with an error in a change of 0.63 eV, where 0.5 was allowed and predicting no change gives 1.03", "least_change_taken_as_resolved": "0.65 eV"}}, "failed": {"barrier for electrons": "an error in a change of 1.63 eV, against a bar of 0.50 and 1.60 for predicting no change"}}, "known_limit": "Against 12 measured cases on GaN and SiC, ten of this method's conduction edges were within about 0.8 eV, as often high as low. MgO's was about 3 eV too low, and that of an oxide of Al and Ti 1.5 eV too high. So a change in the barrier for electrons between insulators was no better than predicting none. Where our DFT code holds a lanthanide's 4f shell in the core, it uses pslibrary's PAW files with an added f projector. That projector was set by agreement with VASP, so a repeat in VASP isn't wholly independent.", "caveats": ["The learned potential treated Nd as La. DFT has Nd with its 4f shell in the core, so the edges leave out any 4f levels.", "By our own rule, a cell is partly crystallised if its cations' strongest Bragg peak is over half a perfect crystal's. Glassy ones have 0.15 to 0.4 of it, and some lie between.", "The hybrid's gaps of these glasses can miss those of real films by about 2 eV either way. Silica's is 9.9 eV against a measured 8.9 (Afanas'ev and Stesmans, 2000), and MgO's barriers on GaN are 2.3 eV for holes and 0.1 for electrons, against a measured 1.2 and 2.8 (Supardan and colleagues, 2019)."], "against_photoemission": "This very pair wasn't compared. In the check's ZrO₂ on GaN, the insulator's conduction edge over the channel's valence edge is 0.32 eV below one group's measured value, and the barrier for holes is 0.75 eV above one group's measured value. This design may miss by another amount.", "quench_ps": 13.8, "partly_crystallised": false, "strongest_bragg_peak_of_the_cations": 0.215, "barriers_ev": {"electrons": 1.413, "holes": 1.01}, "r2scan_gap_at_one_k_point_ev": 2.315, "largest_force_left_ev_angstrom": 0.173, "structure_from_learned_potential": {"lattice_angstrom": [[9.567, 5.524, 0.0], [-9.567, 5.524, 0.0], [0.0, 0.0, 45.231]], "sites_fractional": [["Ga", 0.0066, 0.5074, 0.6193], ["Ga", 0.1738, 0.8404, 0.6194], ["Ga", 0.9972, 0.9912, 0.6207], ["Ga", 0.1695, 0.3407, 0.621], ["Ga", 0.3393, 0.6714, 0.6199], ["Ga", 0.3379, 0.1735, 0.6196], ["Ga", 0.5036, 0.5042, 0.6208], ["Ga", 0.6723, 0.8334, 0.6201], ["Ga", 0.5067, 0.0042, 0.6189], ["Ga", 0.6748, 0.3322, 0.621], ["Ga", 0.8333, 0.6612, 0.6198], ["Ga", 0.8427, 0.1635, 0.6206], ["N", 0.1742, 0.6732, 0.606], ["N", 0.3395, 0.0064, 0.6057], ["N", 0.165, 0.1676, 0.6082], ["N", 0.3372, 0.5036, 0.6062], ["N", 0.5047, 0.8357, 0.6061], ["N", 0.5076, 0.3384, 0.607], ["N", 0.6696, 0.6666, 0.606], ["N", 0.837, 0.9968, 0.6053], ["N", 0.6755, 0.1668, 0.6063], ["N", 0.8374, 0.499, 0.6055], ["N", 0.0026, 0.8289, 0.6059], ["N", 0.004, 0.3384, 0.6063], ["Ga", 0.1676, 0.6675, 0.5627], ["Ga", 0.3342, 0.0009, 0.5626], ["Ga", 0.166, 0.1669, 0.5636], ["Ga", 0.334, 0.5005, 0.5629], ["Ga", 0.5008, 0.8336, 0.5628], ["Ga", 0.5017, 0.3345, 0.5633], ["Ga", 0.667, 0.6666, 0.5629], ["Ga", 0.8337, 0.9996, 0.5627], ["Ga", 0.6684, 0.167, 0.563], ["Ga", 0.8336, 0.4997, 0.5627], ["Ga", 1.0, 0.8326, 0.5628], ["Ga", 0.0004, 0.3339, 0.563], ["N", 0.0, 0.5, 0.5488], ["N", 0.1667, 0.8333, 0.5488], ["N", 0.0, 0.0, 0.5488], ["N", 0.1667, 0.3333, 0.5488], ["N", 0.3333, 0.6667, 0.5488], ["N", 0.3333, 0.1667, 0.5488], ["N", 0.5, 0.5, 0.5488], ["N", 0.6667, 0.8333, 0.5488], ["N", 0.5, 0.0, 0.5488], ["N", 0.6667, 0.3333, 0.5488], ["N", 0.8333, 0.6667, 0.5488], ["N", 0.8333, 0.1667, 0.5488], ["Ga", 0.0, 0.5, 0.5055], ["Ga", 0.1667, 0.8333, 0.5055], ["Ga", 0.0, 0.0, 0.5055], ["Ga", 0.1667, 0.3333, 0.5055], ["Ga", 0.3333, 0.6667, 0.5055], ["Ga", 0.3333, 0.1667, 0.5055], ["Ga", 0.5, 0.5, 0.5055], ["Ga", 0.6667, 0.8333, 0.5055], ["Ga", 0.5, 0.0, 0.5055], ["Ga", 0.6667, 0.3333, 0.5055], ["Ga", 0.8333, 0.6667, 0.5055], ["Ga", 0.8333, 0.1667, 0.5055], ["N", 0.1667, 0.6667, 0.4913], ["N", 0.3333, 1.0, 0.4913], ["N", 0.1667, 0.1667, 0.4913], ["N", 0.3333, 0.5, 0.4913], ["N", 0.5, 0.8333, 0.4913], ["N", 0.5, 0.3333, 0.4913], ["N", 0.6667, 0.6667, 0.4913], ["N", 0.8333, 1.0, 0.4913], ["N", 0.6667, 0.1667, 0.4913], ["N", 0.8333, 0.5, 0.4913], ["N", 0.0, 0.8333, 0.4913], ["N", 1.0, 0.3333, 0.4913], ["Ga", 0.1667, 0.6667, 0.4481], ["Ga", 0.3333, 1.0, 0.4481], ["Ga", 0.1667, 0.1667, 0.4481], ["Ga", 0.3333, 0.5, 0.4481], ["Ga", 0.5, 0.8333, 0.4481], ["Ga", 0.5, 0.3333, 0.4481], ["Ga", 0.6667, 0.6667, 0.4481], ["Ga", 0.8333, 1.0, 0.4481], ["Ga", 0.6667, 0.1667, 0.4481], ["Ga", 0.8333, 0.5, 0.4481], ["Ga", 0.0, 0.8333, 0.4481], ["Ga", 1.0, 0.3333, 0.4481], ["N", 0.0, 0.5, 0.4339], ["N", 0.1667, 0.8333, 0.4339], ["N", 0.0, 0.0, 0.4339], ["N", 0.1667, 0.3333, 0.4339], ["N", 0.3333, 0.6667, 0.4339], ["N", 0.3333, 0.1667, 0.4339], ["N", 0.5, 0.5, 0.4339], ["N", 0.6667, 0.8333, 0.4339], ["N", 0.5, 0.0, 0.4339], ["N", 0.6667, 0.3333, 0.4339], ["N", 0.8333, 0.6667, 0.4339], ["N", 0.8333, 0.1667, 0.4339], ["Ga", 0.0, 0.5, 0.3906], ["Ga", 0.1667, 0.8333, 0.3906], ["Ga", 0.0, 0.0, 0.3906], ["Ga", 0.1667, 0.3333, 0.3906], ["Ga", 0.3333, 0.6667, 0.3906], ["Ga", 0.3333, 0.1667, 0.3906], ["Ga", 0.5, 0.5, 0.3906], ["Ga", 0.6667, 0.8333, 0.3906], ["Ga", 0.5, 0.0, 0.3906], ["Ga", 0.6667, 0.3333, 0.3906], ["Ga", 0.8333, 0.6667, 0.3906], ["Ga", 0.8333, 0.1667, 0.3906], ["N", 0.1667, 0.6667, 0.3765], ["N", 0.3333, 1.0, 0.3765], ["N", 0.1667, 0.1667, 0.3765], ["N", 0.3333, 0.5, 0.3765], ["N", 0.5, 0.8333, 0.3765], ["N", 0.5, 0.3333, 0.3765], ["N", 0.6667, 0.6667, 0.3765], ["N", 0.8333, 1.0, 0.3765], ["N", 0.6667, 0.1667, 0.3765], ["N", 0.8333, 0.5, 0.3765], ["N", 0.0, 0.8333, 0.3765], ["N", 1.0, 0.3333, 0.3765], ["H", 0.3333, 1.0, 0.3539], ["H", 0.1667, 0.1667, 0.3539], ["H", 0.3333, 0.5, 0.3539], ["H", 0.5, 0.8333, 0.3539], ["H", 0.6667, 0.6667, 0.3539], ["H", 0.6667, 0.1667, 0.3539], ["H", 0.8333, 0.5, 0.3539], ["H", 0.0, 0.8333, 0.3539], ["H", 1.0, 0.3333, 0.3539], ["Ga", 0.9946, 0.4952, 0.9967], ["Ga", 0.1655, 0.8321, 0.0072], ["Ga", 0.9996, 0.0026, 0.9998], ["Ga", 0.1646, 0.332, 0.0018], ["Ga", 0.3364, 0.6669, 0.9996], ["Ga", 0.3316, 0.1666, 0.0008], ["Ga", 0.4985, 0.4971, 0.0006], ["Ga", 0.6623, 0.8289, 0.0018], ["Ga", 0.501, 0.9971, 0.0001], ["Ga", 0.6656, 0.335, 0.0009], ["Ga", 0.8298, 0.6627, 0.9982], ["Ga", 0.8273, 0.1627, 0.0009], ["N", 0.1642, 0.6626, 0.0123], ["N", 0.334, 0.9984, 0.0142], ["N", 0.1644, 0.1655, 0.0148], ["N", 0.3312, 0.4996, 0.0148], ["N", 0.4977, 0.8319, 0.0152], ["N", 0.4977, 0.3308, 0.0148], ["N", 0.6662, 0.6632, 0.0145], ["N", 0.8307, 0.9977, 0.0145], ["N", 0.6626, 0.1655, 0.0148], ["N", 0.8352, 0.5016, 0.0135], ["N", 0.9977, 0.8324, 0.0136], ["N", 0.9961, 0.332, 0.014], ["Ga", 0.1661, 0.6636, 0.0574], ["Ga", 0.3354, 0.0015, 0.0582], ["Ga", 0.1663, 0.1666, 0.0577], ["Ga", 0.3337, 0.5001, 0.0576], ["Ga", 0.4997, 0.8333, 0.0579], ["Ga", 0.5002, 0.3334, 0.0576], ["Ga", 0.6668, 0.6658, 0.0574], ["Ga", 0.833, 0.0, 0.0575], ["Ga", 0.6664, 0.1667, 0.0576], ["Ga", 0.8342, 0.5005, 0.0568], ["Ga", 0.9975, 0.833, 0.0578], ["Ga", 0.9994, 0.3333, 0.0572], ["N", 0.0, 0.5, 0.0716], ["N", 0.1667, 0.8333, 0.0716], ["N", 0.0, 0.0, 0.0716], ["N", 0.1667, 0.3333, 0.0716], ["N", 0.3333, 0.6667, 0.0716], ["N", 0.3333, 0.1667, 0.0716], ["N", 0.5, 0.5, 0.0716], ["N", 0.6667, 0.8333, 0.0716], ["N", 0.5, 0.0, 0.0716], ["N", 0.6667, 0.3333, 0.0716], ["N", 0.8333, 0.6667, 0.0716], ["N", 0.8333, 0.1667, 0.0716], ["Ga", 0.0, 0.5, 0.1148], ["Ga", 0.1667, 0.8333, 0.1148], ["Ga", 0.0, 0.0, 0.1148], ["Ga", 0.1667, 0.3333, 0.1148], ["Ga", 0.3333, 0.6667, 0.1148], ["Ga", 0.3333, 0.1667, 0.1148], ["Ga", 0.5, 0.5, 0.1148], ["Ga", 0.6667, 0.8333, 0.1148], ["Ga", 0.5, 0.0, 0.1148], ["Ga", 0.6667, 0.3333, 0.1148], ["Ga", 0.8333, 0.6667, 0.1148], ["Ga", 0.8333, 0.1667, 0.1148], ["N", 0.1667, 0.6667, 0.129], ["N", 0.3333, 1.0, 0.129], ["N", 0.1667, 0.1667, 0.129], ["N", 0.3333, 0.5, 0.129], ["N", 0.5, 0.8333, 0.129], ["N", 0.5, 0.3333, 0.129], ["N", 0.6667, 0.6667, 0.129], ["N", 0.8333, 1.0, 0.129], ["N", 0.6667, 0.1667, 0.129], ["N", 0.8333, 0.5, 0.129], ["N", 0.0, 0.8333, 0.129], ["N", 1.0, 0.3333, 0.129], ["Ga", 0.1667, 0.6667, 0.1723], ["Ga", 0.3333, 1.0, 0.1723], ["Ga", 0.1667, 0.1667, 0.1723], ["Ga", 0.3333, 0.5, 0.1723], ["Ga", 0.5, 0.8333, 0.1723], ["Ga", 0.5, 0.3333, 0.1723], ["Ga", 0.6667, 0.6667, 0.1723], ["Ga", 0.8333, 1.0, 0.1723], ["Ga", 0.6667, 0.1667, 0.1723], ["Ga", 0.8333, 0.5, 0.1723], ["Ga", 0.0, 0.8333, 0.1723], ["Ga", 1.0, 0.3333, 0.1723], ["N", 0.0, 0.5, 0.1864], ["N", 0.1667, 0.8333, 0.1864], ["N", 0.0, 0.0, 0.1864], ["N", 0.1667, 0.3333, 0.1864], ["N", 0.3333, 0.6667, 0.1864], ["N", 0.3333, 0.1667, 0.1864], ["N", 0.5, 0.5, 0.1864], ["N", 0.6667, 0.8333, 0.1864], ["N", 0.5, 0.0, 0.1864], ["N", 0.6667, 0.3333, 0.1864], ["N", 0.8333, 0.6667, 0.1864], ["N", 0.8333, 0.1667, 0.1864], ["Ga", 0.0, 0.5, 0.2297], ["Ga", 0.1667, 0.8333, 0.2297], ["Ga", 0.0, 0.0, 0.2297], ["Ga", 0.1667, 0.3333, 0.2297], ["Ga", 0.3333, 0.6667, 0.2297], ["Ga", 0.3333, 0.1667, 0.2297], ["Ga", 0.5, 0.5, 0.2297], ["Ga", 0.6667, 0.8333, 0.2297], ["Ga", 0.5, 0.0, 0.2297], ["Ga", 0.6667, 0.3333, 0.2297], ["Ga", 0.8333, 0.6667, 0.2297], ["Ga", 0.8333, 0.1667, 0.2297], ["N", 0.1667, 0.6667, 0.2438], ["N", 0.3333, 1.0, 0.2438], ["N", 0.1667, 0.1667, 0.2438], ["N", 0.3333, 0.5, 0.2438], ["N", 0.5, 0.8333, 0.2438], ["N", 0.5, 0.3333, 0.2438], ["N", 0.6667, 0.6667, 0.2438], ["N", 0.8333, 1.0, 0.2438], ["N", 0.6667, 0.1667, 0.2438], ["N", 0.8333, 0.5, 0.2438], ["N", 0.0, 0.8333, 0.2438], ["N", 1.0, 0.3333, 0.2438], ["H", 0.3333, 1.0, 0.2664], ["H", 0.1667, 0.1667, 0.2664], ["H", 0.3333, 0.5, 0.2664], ["H", 0.5, 0.8333, 0.2664], ["H", 0.6667, 0.6667, 0.2664], ["H", 0.6667, 0.1667, 0.2664], ["H", 0.8333, 0.5, 0.2664], ["H", 0.0, 0.8333, 0.2664], ["H", 1.0, 0.3333, 0.2664], ["O", 0.2185, 0.7872, 0.7662], ["Zr", 0.1121, 0.3041, 0.8663], ["Nd", 0.4042, 0.9955, 0.8734], ["O", 0.6688, 0.3094, 0.7893], ["Zr", 0.3523, 0.225, 0.7403], ["O", 0.8893, 0.1594, 0.6595], ["O", 0.6841, 0.0034, 0.7161], ["O", 0.853, 0.1913, 0.7798], ["O", 0.272, 0.4925, 0.8547], ["Zr", 0.8291, 0.8431, 0.9384], ["O", 0.7202, 0.8961, 0.9083], ["O", 0.3376, 0.3582, 0.9063], ["O", 0.1831, 0.3753, 0.6621], ["O", 0.4675, 0.1806, 0.8423], ["Zr", 0.8196, 0.7627, 0.8175], ["Zr", 0.6366, 0.1823, 0.9361], ["O", 0.3586, 0.6038, 0.7787], ["Zr", 0.1759, 0.6914, 0.6858], ["O", 0.9814, 0.9951, 0.9595], ["O", 0.4907, 0.182, 0.7167], ["O", 0.0052, 0.2585, 0.7221], ["Nd", 0.5331, 0.8153, 0.8182], ["O", 0.6706, 0.0402, 0.8419], ["Nd", 0.0863, 0.3714, 0.7656], ["O", 0.3137, 0.3438, 0.7113], ["O", 0.4837, 0.1866, 0.9101], ["O", 0.6533, 0.8162, 0.9612], ["O", 0.2667, 0.0632, 0.7713], ["O", 0.2093, 0.5717, 0.7174], ["Nd", 0.0887, 0.687, 0.8159], ["O", 0.3583, 0.8633, 0.7097], ["Zr", 0.4676, 0.4972, 0.781], ["O", 0.9827, 0.9443, 0.6608], ["O", 0.8863, 0.9979, 0.856], ["O", 0.9582, 0.9312, 0.7245], ["O", 0.0012, 0.5081, 0.7851], ["Nd", 0.6501, 0.1533, 0.7532], ["O", 0.5907, 0.0206, 0.9025], ["O", 0.8275, 0.5841, 0.8197], ["O", 0.8115, 0.6313, 0.6604], ["O", 0.9876, 0.4812, 0.9556], ["Nd", 0.5189, 0.5126, 0.8707], ["Nd", 0.7409, 0.8518, 0.7457], ["O", 0.2039, 0.9865, 0.8984], ["Zr", 0.5184, 0.8351, 0.9292], ["O", 0.7028, 0.4734, 0.8808], ["Nd", 0.8887, 0.3265, 0.6877], ["Zr", 0.3049, 0.1709, 0.92], ["O", 0.8101, 0.2764, 0.9084], ["O", 0.0853, 0.2377, 0.8184], ["O", 0.6955, 0.3272, 0.6612], ["O", 0.5068, 0.0047, 0.6606], ["Zr", 0.3356, 0.4948, 0.9374], ["O", 0.7545, 0.6616, 0.7181], ["Zr", 0.3598, 0.7444, 0.7474], ["Nd", 0.2819, 0.1838, 0.8169], ["O", 0.4628, 0.4232, 0.8204], ["Zr", 0.7841, 0.0781, 0.8837], ["O", 0.0313, 0.54, 0.6606], ["Nd", 0.6219, 0.4371, 0.6923], ["Nd", 0.8005, 0.5259, 0.7641], ["O", 0.4725, 0.4802, 0.9609], ["Zr", 0.3658, 0.0426, 0.6846], ["Zr", 0.3417, 0.5123, 0.688], ["O", 0.3602, 0.6744, 0.959], ["O", 0.6688, 0.6612, 0.7821], ["O", 0.8315, 0.6757, 0.9572], ["O", 0.3452, 0.1778, 0.6604], ["O", 0.5184, 0.9933, 0.9591], ["O", 0.3442, 0.6843, 0.6626], ["O", 0.4897, 0.513, 0.6622], ["O", 0.5313, 0.8913, 0.7695], ["O", 0.6687, 0.834, 0.6606], ["Zr", 0.0304, 0.9557, 0.8743], ["O", 0.1989, 0.8586, 0.6611], ["O", 0.2197, 0.045, 0.7141], ["Zr", 0.1187, 0.8877, 0.7487], ["O", 0.3294, 0.7795, 0.8435], ["O", 0.0325, 0.8671, 0.837], ["O", 0.9863, 0.1678, 0.9036], ["O", 0.306, 0.1408, 0.9615], ["Zr", 0.2439, 0.6363, 0.8799], ["Zr", 0.5537, 0.875, 0.6859], ["O", 0.0581, 0.614, 0.8707], ["O", 0.9658, 0.7908, 0.7782], ["O", 0.651, 0.7164, 0.8424], ["O", 0.6681, 0.3389, 0.9606], ["O", 0.8147, 0.1706, 0.9601], ["O", 0.7767, 0.3719, 0.7266], ["O", 0.5363, 0.4103, 0.7498], ["O", 0.1838, 0.1666, 0.8652], ["O", 0.9083, 0.7948, 0.9018], ["O", 0.9108, 0.2597, 0.854], ["Nd", 0.0784, 0.1496, 0.6893], ["O", 0.1571, 0.3404, 0.9605], ["Zr", 0.8741, 0.1163, 0.8176], ["Zr", 0.9137, 0.7809, 0.6902], ["Zr", 0.9841, 0.3097, 0.9358], ["O", 0.4909, 0.7041, 0.7165], ["O", 0.4508, 0.6448, 0.9051], ["O", 0.1414, 0.4509, 0.906], ["O", 0.336, 0.8009, 0.9069], ["Nd", 0.7096, 0.3371, 0.8378], ["Nd", 0.8857, 0.5645, 0.9117], ["O", 0.2813, 0.3126, 0.7723], ["O", 0.7959, 0.9236, 0.798], ["O", 0.0485, 0.7357, 0.7133]]}, "structure_after_r2scan": {"lattice_angstrom": [[9.567, 5.524, 0.0], [-9.567, 5.524, 0.0], [0.0, 0.0, 45.231]], "sites_fractional": [["Ga", 0.0062, 0.5082, 0.6196], ["Ga", 0.1726, 0.8408, 0.6199], ["Ga", 0.9979, 0.9938, 0.6212], ["Ga", 0.1681, 0.3401, 0.6214], ["Ga", 0.3383, 0.6715, 0.6205], ["Ga", 0.3374, 0.1736, 0.6197], ["Ga", 0.5024, 0.5035, 0.6219], ["Ga", 0.6714, 0.8341, 0.6201], ["Ga", 0.5051, 0.0046, 0.6193], ["Ga", 0.6739, 0.3331, 0.6213], ["Ga", 0.8327, 0.6625, 0.6203], ["Ga", 0.8417, 0.1643, 0.6211], ["N", 0.1737, 0.6738, 0.6062], ["N", 0.3382, 0.0062, 0.6057], ["N", 0.1652, 0.1687, 0.6079], ["N", 0.3368, 0.5038, 0.6067], ["N", 0.5035, 0.836, 0.6062], ["N", 0.5072, 0.3392, 0.607], ["N", 0.6679, 0.6662, 0.6063], ["N", 0.8368, 0.9982, 0.6055], ["N", 0.6743, 0.1672, 0.6064], ["N", 0.8373, 0.5003, 0.6057], ["N", 0.0018, 0.8304, 0.6062], ["N", 0.0034, 0.3391, 0.6064], ["Ga", 0.1677, 0.6677, 0.563], ["Ga", 0.334, 0.0008, 0.5628], ["Ga", 0.1658, 0.1669, 0.5638], ["Ga", 0.334, 0.5004, 0.5634], ["Ga", 0.5005, 0.8336, 0.5631], ["Ga", 0.5017, 0.3349, 0.5636], ["Ga", 0.6666, 0.6664, 0.5633], ["Ga", 0.8338, 0.9999, 0.5629], ["Ga", 0.6683, 0.1672, 0.5633], ["Ga", 0.8337, 0.4999, 0.563], ["Ga", 0.9999, 0.8328, 0.5631], ["Ga", 0.0003, 0.334, 0.5633], ["N", 0.0, 0.5, 0.5488], ["N", 0.1667, 0.8333, 0.5488], ["N", 0.0, 0.0, 0.5488], ["N", 0.1667, 0.3333, 0.5488], ["N", 0.3333, 0.6667, 0.5488], ["N", 0.3333, 0.1667, 0.5488], ["N", 0.5, 0.5, 0.5488], ["N", 0.6667, 0.8333, 0.5488], ["N", 0.5, 0.0, 0.5488], ["N", 0.6667, 0.3333, 0.5488], ["N", 0.8333, 0.6667, 0.5488], ["N", 0.8333, 0.1667, 0.5488], ["Ga", 0.0, 0.5, 0.5055], ["Ga", 0.1667, 0.8333, 0.5055], ["Ga", 0.0, 0.0, 0.5055], ["Ga", 0.1667, 0.3333, 0.5055], ["Ga", 0.3333, 0.6667, 0.5055], ["Ga", 0.3333, 0.1667, 0.5055], ["Ga", 0.5, 0.5, 0.5055], ["Ga", 0.6667, 0.8333, 0.5055], ["Ga", 0.5, 0.0, 0.5055], ["Ga", 0.6667, 0.3333, 0.5055], ["Ga", 0.8333, 0.6667, 0.5055], ["Ga", 0.8333, 0.1667, 0.5055], ["N", 0.1667, 0.6667, 0.4913], ["N", 0.3333, 1.0, 0.4913], ["N", 0.1667, 0.1667, 0.4913], ["N", 0.3333, 0.5, 0.4913], ["N", 0.5, 0.8333, 0.4913], ["N", 0.5, 0.3333, 0.4913], ["N", 0.6667, 0.6667, 0.4913], ["N", 0.8333, 1.0, 0.4913], ["N", 0.6667, 0.1667, 0.4913], ["N", 0.8333, 0.5, 0.4913], ["N", 0.0, 0.8333, 0.4913], ["N", 1.0, 0.3333, 0.4913], ["Ga", 0.1667, 0.6667, 0.4481], ["Ga", 0.3333, 1.0, 0.4481], ["Ga", 0.1667, 0.1667, 0.4481], ["Ga", 0.3333, 0.5, 0.4481], ["Ga", 0.5, 0.8333, 0.4481], ["Ga", 0.5, 0.3333, 0.4481], ["Ga", 0.6667, 0.6667, 0.4481], ["Ga", 0.8333, 1.0, 0.4481], ["Ga", 0.6667, 0.1667, 0.4481], ["Ga", 0.8333, 0.5, 0.4481], ["Ga", 0.0, 0.8333, 0.4481], ["Ga", 1.0, 0.3333, 0.4481], ["N", 0.0, 0.5, 0.4339], ["N", 0.1667, 0.8333, 0.4339], ["N", 0.0, 0.0, 0.4339], ["N", 0.1667, 0.3333, 0.4339], ["N", 0.3333, 0.6667, 0.4339], ["N", 0.3333, 0.1667, 0.4339], ["N", 0.5, 0.5, 0.4339], ["N", 0.6667, 0.8333, 0.4339], ["N", 0.5, 0.0, 0.4339], ["N", 0.6667, 0.3333, 0.4339], ["N", 0.8333, 0.6667, 0.4339], ["N", 0.8333, 0.1667, 0.4339], ["Ga", 0.0, 0.5, 0.3906], ["Ga", 0.1667, 0.8333, 0.3906], ["Ga", 0.0, 0.0, 0.3906], ["Ga", 0.1667, 0.3333, 0.3906], ["Ga", 0.3333, 0.6667, 0.3906], ["Ga", 0.3333, 0.1667, 0.3906], ["Ga", 0.5, 0.5, 0.3906], ["Ga", 0.6667, 0.8333, 0.3906], ["Ga", 0.5, 0.0, 0.3906], ["Ga", 0.6667, 0.3333, 0.3906], ["Ga", 0.8333, 0.6667, 0.3906], ["Ga", 0.8333, 0.1667, 0.3906], ["N", 0.1667, 0.6667, 0.3765], ["N", 0.3333, 1.0, 0.3765], ["N", 0.1667, 0.1667, 0.3765], ["N", 0.3333, 0.5, 0.3765], ["N", 0.5, 0.8333, 0.3765], ["N", 0.5, 0.3333, 0.3765], ["N", 0.6667, 0.6667, 0.3765], ["N", 0.8333, 1.0, 0.3765], ["N", 0.6667, 0.1667, 0.3765], ["N", 0.8333, 0.5, 0.3765], ["N", 0.0, 0.8333, 0.3765], ["N", 1.0, 0.3333, 0.3765], ["H", 0.3333, 1.0, 0.3539], ["H", 0.1667, 0.1667, 0.3539], ["H", 0.3333, 0.5, 0.3539], ["H", 0.5, 0.8333, 0.3539], ["H", 0.6667, 0.6667, 0.3539], ["H", 0.6667, 0.1667, 0.3539], ["H", 0.8333, 0.5, 0.3539], ["H", 0.0, 0.8333, 0.3539], ["H", 1.0, 0.3333, 0.3539], ["Ga", 0.9928, 0.4956, 0.996], ["Ga", 0.1642, 0.8323, 0.0062], ["Ga", 0.9978, 0.0019, 0.999], ["Ga", 0.1624, 0.3321, 0.0009], ["Ga", 0.335, 0.6666, 0.9989], ["Ga", 0.3297, 0.1663, 0.9997], ["Ga", 0.4961, 0.4961, 0.9998], ["Ga", 0.6611, 0.8287, 0.0012], ["Ga", 0.4996, 0.9967, 0.9995], ["Ga", 0.663, 0.3343, 0.0003], ["Ga", 0.8276, 0.6615, 0.9973], ["Ga", 0.8259, 0.1628, 0.0002], ["N", 0.1631, 0.6627, 0.0121], ["N", 0.3329, 0.9987, 0.0139], ["N", 0.1627, 0.1654, 0.0142], ["N", 0.3295, 0.4992, 0.0145], ["N", 0.4966, 0.8316, 0.0149], ["N", 0.4953, 0.3302, 0.0146], ["N", 0.6644, 0.6625, 0.014], ["N", 0.8295, 0.9979, 0.0142], ["N", 0.6613, 0.1653, 0.0145], ["N", 0.833, 0.5009, 0.0132], ["N", 0.9959, 0.8316, 0.0132], ["N", 0.9945, 0.3323, 0.0136], ["Ga", 0.166, 0.6637, 0.057], ["Ga", 0.3353, 0.0016, 0.0577], ["Ga", 0.1661, 0.1667, 0.0572], ["Ga", 0.3332, 0.4999, 0.0572], ["Ga", 0.4996, 0.8332, 0.0575], ["Ga", 0.4997, 0.3334, 0.0573], ["Ga", 0.6664, 0.6656, 0.057], ["Ga", 0.8328, 0.0002, 0.0572], ["Ga", 0.6662, 0.1667, 0.0573], ["Ga", 0.8338, 0.5005, 0.0565], ["Ga", 0.9972, 0.8329, 0.0574], ["Ga", 0.999, 0.3334, 0.0568], ["N", 0.0, 0.5, 0.0716], ["N", 0.1667, 0.8333, 0.0716], ["N", 0.0, 0.0, 0.0716], ["N", 0.1667, 0.3333, 0.0716], ["N", 0.3333, 0.6667, 0.0716], ["N", 0.3333, 0.1667, 0.0716], ["N", 0.5, 0.5, 0.0716], ["N", 0.6667, 0.8333, 0.0716], ["N", 0.5, 0.0, 0.0716], ["N", 0.6667, 0.3333, 0.0716], ["N", 0.8333, 0.6667, 0.0716], ["N", 0.8333, 0.1667, 0.0716], ["Ga", 0.0, 0.5, 0.1148], ["Ga", 0.1667, 0.8333, 0.1148], ["Ga", 0.0, 0.0, 0.1148], ["Ga", 0.1667, 0.3333, 0.1148], ["Ga", 0.3333, 0.6667, 0.1148], ["Ga", 0.3333, 0.1667, 0.1148], ["Ga", 0.5, 0.5, 0.1148], ["Ga", 0.6667, 0.8333, 0.1148], ["Ga", 0.5, 0.0, 0.1148], ["Ga", 0.6667, 0.3333, 0.1148], ["Ga", 0.8333, 0.6667, 0.1148], ["Ga", 0.8333, 0.1667, 0.1148], ["N", 0.1667, 0.6667, 0.129], ["N", 0.3333, 1.0, 0.129], ["N", 0.1667, 0.1667, 0.129], ["N", 0.3333, 0.5, 0.129], ["N", 0.5, 0.8333, 0.129], ["N", 0.5, 0.3333, 0.129], ["N", 0.6667, 0.6667, 0.129], ["N", 0.8333, 1.0, 0.129], ["N", 0.6667, 0.1667, 0.129], ["N", 0.8333, 0.5, 0.129], ["N", 0.0, 0.8333, 0.129], ["N", 1.0, 0.3333, 0.129], ["Ga", 0.1667, 0.6667, 0.1723], ["Ga", 0.3333, 1.0, 0.1723], ["Ga", 0.1667, 0.1667, 0.1723], ["Ga", 0.3333, 0.5, 0.1723], ["Ga", 0.5, 0.8333, 0.1723], ["Ga", 0.5, 0.3333, 0.1723], ["Ga", 0.6667, 0.6667, 0.1723], ["Ga", 0.8333, 1.0, 0.1723], ["Ga", 0.6667, 0.1667, 0.1723], ["Ga", 0.8333, 0.5, 0.1723], ["Ga", 0.0, 0.8333, 0.1723], ["Ga", 1.0, 0.3333, 0.1723], ["N", 0.0, 0.5, 0.1864], ["N", 0.1667, 0.8333, 0.1864], ["N", 0.0, 0.0, 0.1864], ["N", 0.1667, 0.3333, 0.1864], ["N", 0.3333, 0.6667, 0.1864], ["N", 0.3333, 0.1667, 0.1864], ["N", 0.5, 0.5, 0.1864], ["N", 0.6667, 0.8333, 0.1864], ["N", 0.5, 0.0, 0.1864], ["N", 0.6667, 0.3333, 0.1864], ["N", 0.8333, 0.6667, 0.1864], ["N", 0.8333, 0.1667, 0.1864], ["Ga", 0.0, 0.5, 0.2297], ["Ga", 0.1667, 0.8333, 0.2297], ["Ga", 0.0, 0.0, 0.2297], ["Ga", 0.1667, 0.3333, 0.2297], ["Ga", 0.3333, 0.6667, 0.2297], ["Ga", 0.3333, 0.1667, 0.2297], ["Ga", 0.5, 0.5, 0.2297], ["Ga", 0.6667, 0.8333, 0.2297], ["Ga", 0.5, 0.0, 0.2297], ["Ga", 0.6667, 0.3333, 0.2297], ["Ga", 0.8333, 0.6667, 0.2297], ["Ga", 0.8333, 0.1667, 0.2297], ["N", 0.1667, 0.6667, 0.2438], ["N", 0.3333, 1.0, 0.2438], ["N", 0.1667, 0.1667, 0.2438], ["N", 0.3333, 0.5, 0.2438], ["N", 0.5, 0.8333, 0.2438], ["N", 0.5, 0.3333, 0.2438], ["N", 0.6667, 0.6667, 0.2438], ["N", 0.8333, 1.0, 0.2438], ["N", 0.6667, 0.1667, 0.2438], ["N", 0.8333, 0.5, 0.2438], ["N", 0.0, 0.8333, 0.2438], ["N", 1.0, 0.3333, 0.2438], ["H", 0.3333, 1.0, 0.2664], ["H", 0.1667, 0.1667, 0.2664], ["H", 0.3333, 0.5, 0.2664], ["H", 0.5, 0.8333, 0.2664], ["H", 0.6667, 0.6667, 0.2664], ["H", 0.6667, 0.1667, 0.2664], ["H", 0.8333, 0.5, 0.2664], ["H", 0.0, 0.8333, 0.2664], ["H", 1.0, 0.3333, 0.2664], ["O", 0.2244, 0.7971, 0.7677], ["Zr", 0.1054, 0.303, 0.866], ["Nd", 0.4001, 0.9924, 0.8736], ["O", 0.6578, 0.3143, 0.7848], ["Zr", 0.3484, 0.2321, 0.7406], ["O", 0.8866, 0.1637, 0.66], ["O", 0.684, 0.0049, 0.7151], ["O", 0.8495, 0.2017, 0.7804], ["O", 0.2663, 0.4923, 0.8537], ["Zr", 0.8249, 0.8382, 0.9376], ["O", 0.7145, 0.8898, 0.9074], ["O", 0.3347, 0.3575, 0.9047], ["O", 0.1796, 0.3719, 0.6624], ["O", 0.4403, 0.1518, 0.8385], ["Zr", 0.8114, 0.765, 0.8159], ["Zr", 0.6331, 0.1814, 0.9355], ["O", 0.3763, 0.6203, 0.7802], ["Zr", 0.175, 0.693, 0.6868], ["O", 0.9768, 0.9901, 0.9588], ["O", 0.4879, 0.1873, 0.7175], ["O", 0.9887, 0.2641, 0.7228], ["Nd", 0.5201, 0.8256, 0.816], ["O", 0.6636, 0.0365, 0.8411], ["Nd", 0.0793, 0.3712, 0.7662], ["O", 0.2886, 0.3343, 0.7123], ["O", 0.4816, 0.1845, 0.9088], ["O", 0.6515, 0.8154, 0.9607], ["O", 0.2549, 0.0705, 0.7718], ["O", 0.211, 0.5748, 0.7182], ["Nd", 0.0765, 0.6879, 0.8153], ["O", 0.3568, 0.8641, 0.7096], ["Zr", 0.4743, 0.5025, 0.7829], ["O", 0.9864, 0.9543, 0.6612], ["O", 0.8734, 0.9834, 0.8545], ["O", 0.9499, 0.9365, 0.7239], ["O", 0.0023, 0.5169, 0.7818], ["Nd", 0.6611, 0.1633, 0.7503], ["O", 0.5892, 0.0202, 0.902], ["O", 0.8213, 0.5856, 0.8185], ["O", 0.8142, 0.6375, 0.6607], ["O", 0.983, 0.4834, 0.9551], ["Nd", 0.5082, 0.5234, 0.8692], ["Nd", 0.7311, 0.845, 0.7443], ["O", 0.2035, 0.9882, 0.8965], ["Zr", 0.5146, 0.833, 0.9285], ["O", 0.6827, 0.476, 0.8786], ["Nd", 0.8883, 0.3355, 0.6868], ["Zr", 0.3044, 0.1711, 0.9189], ["O", 0.8068, 0.289, 0.9088], ["O", 0.0772, 0.2366, 0.8168], ["O", 0.6967, 0.331, 0.6612], ["O", 0.5007, 0.0039, 0.6607], ["Zr", 0.3305, 0.4917, 0.9364], ["O", 0.7577, 0.6638, 0.7179], ["Zr", 0.3613, 0.7492, 0.7478], ["Nd", 0.2721, 0.1856, 0.8161], ["O", 0.4775, 0.4105, 0.8214], ["Zr", 0.778, 0.0713, 0.882], ["O", 0.0321, 0.5409, 0.6609], ["Nd", 0.6298, 0.4446, 0.6933], ["Nd", 0.803, 0.5321, 0.7628], ["O", 0.4665, 0.4766, 0.9603], ["Zr", 0.3625, 0.0457, 0.6855], ["Zr", 0.3362, 0.5084, 0.6887], ["O", 0.357, 0.672, 0.9584], ["O", 0.6774, 0.6606, 0.7794], ["O", 0.8262, 0.6706, 0.9563], ["O", 0.3464, 0.1776, 0.6601], ["O", 0.5151, 0.9914, 0.9586], ["O", 0.3413, 0.6815, 0.6629], ["O", 0.4862, 0.5063, 0.6635], ["O", 0.5337, 0.9047, 0.7679], ["O", 0.665, 0.8339, 0.6603], ["Zr", 0.0253, 0.951, 0.8731], ["O", 0.1941, 0.8572, 0.6615], ["O", 0.2148, 0.0481, 0.7145], ["Zr", 0.1202, 0.8903, 0.7499], ["O", 0.3168, 0.7805, 0.8426], ["O", 0.0271, 0.8644, 0.8358], ["O", 0.9762, 0.1662, 0.9029], ["O", 0.3031, 0.1393, 0.9605], ["Zr", 0.2337, 0.6358, 0.8786], ["Zr", 0.5513, 0.8761, 0.6859], ["O", 0.0465, 0.6104, 0.8709], ["O", 0.9667, 0.7886, 0.7785], ["O", 0.6238, 0.7082, 0.8362], ["O", 0.6579, 0.3346, 0.9602], ["O", 0.8118, 0.1713, 0.9596], ["O", 0.7742, 0.3806, 0.7242], ["O", 0.5286, 0.424, 0.7473], ["O", 0.172, 0.1631, 0.8639], ["O", 0.9039, 0.7898, 0.9008], ["O", 0.9065, 0.252, 0.8539], ["Nd", 0.0625, 0.15, 0.6919], ["O", 0.1516, 0.3415, 0.9598], ["Zr", 0.867, 0.1158, 0.8165], ["Zr", 0.9177, 0.7891, 0.6905], ["Zr", 0.9778, 0.3137, 0.9347], ["O", 0.493, 0.7088, 0.7168], ["O", 0.4479, 0.6438, 0.9048], ["O", 0.1381, 0.449, 0.9052], ["O", 0.3316, 0.7975, 0.906], ["Nd", 0.6644, 0.3399, 0.8336], ["Nd", 0.867, 0.5552, 0.9092], ["O", 0.2847, 0.3257, 0.7739], ["O", 0.7951, 0.9262, 0.7951], ["O", 0.0489, 0.7393, 0.7139]]}, "definitions": "The barrier for holes is the channel's valence edge less the insulator's, and that for electrons is the insulator's conduction edge less the channel's. By our own rule, the glass's valence edge passes over one filled level for every 20 anions, which in oxides usually puts it 0.2 to 0.7 eV under the highest, and with nitrogen can put it further. Its conduction edge passes over up to as many empty levels that are spread over fewer than ten atoms.", "run_times": ["r²SCAN and HSE06 on the channel's crystal in our DFT code (4 atoms): 11 s on 16 vCPUs (Intel Xeon).", "melt, quench and vibrations of the glass with PET-MAD, 6 runs (98 atoms): 2,039 to 2,282 s each on 4 vCPUs (AMD EPYC).", "r²SCAN relaxation of the glass in our DFT code, 6 runs (98 atoms): 210 to 508 s each on 16 vCPUs (AMD EPYC, Intel Xeon).", "levels of the glass in our DFT code, once with HSE06 and twice with dielectric-dependent PBE0, 6 runs (98 atoms): 217 to 545 s each on 16 vCPUs (AMD EPYC, Intel Xeon).", "melt and quench of the insulator on the channel with PET-MAD, 10 runs (275 atoms): 1,244 to 3,643 s each on 16 vCPUs (AMD EPYC).", "r²SCAN relaxation of the stack in our DFT code, 10 runs (365 atoms): 394 to 946 s each on 16 vCPUs (AMD EPYC, Intel Xeon)."]}